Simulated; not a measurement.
{"formula": "YCrSe3", "space_group": "Pnma", "property": "magnetic ordering temperature, exchange couplings and magnons", "method": {"name": "r²SCAN fit to collinear orders' energies, with a classical Monte Carlo", "program": "The DFT code and UppASD 6.0.2", "known_error": "On insulators in our tests, it came within a quarter of the measured ordering temperature for 8 of 17, and was mostly too high."}, "notes": ["These values belong to the calculated collinear order, which may well not be the real one, and another order would have others.", "The couplings are from the energies of collinear orders, with the relaxed crystal held. 12 runs were made, in cells of up to 40 atoms. The k-meshes have 24 to 48 points.", "The Curie–Weiss temperature is much rougher than an ordering temperature, and can have the wrong sign where couplings compete.", "A coupling's neighbours are the number of such pairs that an atom of its first site has, on average.", "The model lacks the coupling between spins two steps apart along a row of neighbours that repeats every 3.86 Å. Where other fits of ours had such a coupling, it made 23 of 149 otherwise stable orders unstable, so a spiral isn't ruled out for the crystal.", "With the same couplings, quantum spins S would have mean-field and Curie–Weiss temperatures (S + 1)/S times as large as these classical ones.", "For Cr, Mn, Fe and Ni, r²SCAN's couplings are about 1.2 to 2.2 times too strong (judging by Alaei et al., arXiv:2504.15764). Classical spins order too low, which partly hides that in the temperature.", "The remaining notes are on the crystal's structure and ground state.", "r²SCAN can choose the wrong magnetic order, or give one to a crystal that really has none."], "caution": "Some of these results are doubtful; see the notes after them.", "values": {"neel_temperature_K": null, "mean_field_temperature_K": 247, "curie_weiss_temperature_K": 247, "model_keeps_the_order": true, "magnon_bandwidth_meV": 69, "mean_spins_with_what_they_induce_μB": {"Cr": 3.0}, "chief_couplings": [{"pair": "Cr–Cr", "distance_Å": 3.64, "neighbours": 2, "J_meV": 13.6}, {"pair": "Cr–Cr", "distance_Å": 3.86, "neighbours": 2, "J_meV": 18.3}]}, "structure": {"cell": {"a": 8.467, "b": 3.861, "c": 13.184}, "sites": [["Y", "4c", 0.0586, 0.25, 0.1744], ["Cr", "4c", 0.3313, 0.25, 0.9553], ["Se", "4c", 0.1995, 0.25, 0.7841], ["Se", "4c", 0.3472, 0.25, 0.5165], ["Se", "4c", 0.5042, 0.25, 0.1077]], "relaxed_in": "r²SCAN", "starting_structure": "a guess, made by putting other elements into another crystal's structure, and relaxing or resizing it with learned potentials"}, "ground_state": {"method": "r²SCAN", "program": "dft", "energy_above_hull_meV_per_atom": 55, "magnetic_order": "antiferromagnetic", "kind_of_order_is_decided_in_this_method": false}, "notes_on_the_results": {"notes": ["They are fitted to E = −Σ J e·e over pairs of unit vectors, so a positive J favours parallel spins. There are 5 couplings, out to 7.0 Å, which take in those of longer bonds. Of the couplings, 3 are too small to tell from none, and taken as none. The fit has no separate term for one bond within that reach, at 6.56 Å, so its coupling is either missing or taken in by others. The fit misses the energies by 3.0 meV per spin, where those energies span 54 meV per spin. So large a misfit could hide weak couplings that matter, so the results are rough.", "All of one atom's couplings add up to: Cr +63.9 meV.", "In the model this order is stable against every small turn, so no spiral, canting or other order lies lower.", "In a classical Monte Carlo (UppASD) it orders at 7.1 K, against 247 K in mean field. Its couplings of over a twentieth of the strongest join the spins only into chains. The Monte Carlo's figure then rests on what little holds the order together, and on the shape of the sample that was simulated, so it isn't given as a value. Whether and where the real crystal orders would also depend on quantum fluctuations and on the anisotropy, which is left out.", "The magnons are from linear spin-wave theory without anisotropy, and a softer mode lies below the long waves, so no speed is given for them.", "The remaining notes are on the crystal's structure and ground state.", "The magnetic order is undecided, since the lowest states are too close to rank with confidence.", "The gap depends on the order: in r²SCAN and on the same k-points, another state, with a net moment of 3.0 μB per formula unit, has a gap that is 0.23 eV narrower.", "Without a U, the gap in r²SCAN of a compound with moments on an open d shell can be several times too narrow."]}, "run_times": {"this_property": ["r²SCAN single point, 9 runs (spin-polarised): from 16 s (20 atoms, 48 k-points) to 76 s (40 atoms, 24 k-points) on 16 vCPUs (AMD EPYC), summing to 5.4 min.", "r²SCAN single point, 3 runs (20 atoms, 48 k-points, spin-polarised): 48 to 71 s each on 4 vCPUs (Intel Xeon), summing to 3.1 min.", "UppASD, classical Heisenberg Monte Carlo temperature scan with the model's ground state and spin waves (4 spins and 8 couplings per cell, supercells of some thousands of spins): 28 s on 16 vCPUs (AMD EPYC).", "Together these used 1.8 vCPU-hours."]}}